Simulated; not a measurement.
{"material": "Al0.75Sc0.25N with Zn on 12.5% of the cation sites and compensating vacancies on 4.17% of the N sites, stress-free", "wanted": "its permittivity, stiffness and piezoelectric constants", "series": ["Wurtzites with 6 Zn on cation sites and 2 anion vacancies, in a cell of 48 formula units, stress-free: the host changes", "Al0.75Sc0.25N with 6 X on cation sites and 2 anion vacancies, in a cell of 48 formula units, stress-free: the element X changes", "Al0.75Sc0.25N with 3n Zn on cation sites and n anion vacancies, in a cell of 48 formula units, stress-free: the number n changes"], "method": "Plane-wave PAW DFT in our DFT code, at 0 K, in a neutral periodic cell of 48 formula units, Al30Sc12Zn6N46, with a smooth cutoff centred at 570 eV (510 in HSE06). Structures were searched with the learned potential PET-MAD, and relaxed on the forces of r²SCAN+rVV10. The cations are in one fixed quasi-random arrangement. Vacancies and guest anions are on the lowest sites that a search of the stress-free phase found. The cell's a and c are relaxed, and it keeps its hexagonal shape. Values in r²SCAN, PBEsol, LDA and HSE06 are each relaxed again in that functional, on its own lattice. Gaps are between the last filled and the first empty level on four k-points that include Γ, after a search for lower electronic states. Optical permittivities and Born charges are by perturbation theory, on k-points that our DFT code refines. The ions' harmonic response, the stiffness and the Berry phases are by finite differences on the k-point (¼, ¼, ¼), and in HSE06 on those four points.", "definitions": "Permittivities are relative and at fixed strain, stiffnesses are at fixed field, and piezoelectric constants are the proper ones. All are those of one domain, with no part from moving walls, hopping defects or a change of phase. Axis 3 is c, from a cation to the anion that it bonds along c, and the tensors are averaged about it. d33f = e33/C33 and e31f = e31 − e33·C13/C33 are a clamped film's, kt² = e33²/(e33² + ε₀·ε33·C33), and the sound speed is the longitudinal one at open circuit. The effective polar frequency is that at which one vibration with all the Born charges' strength would give the ions' part of the permittivity. The shifts are means along axis 3, for a field or a strain along it, and linearity is tested only there. Coordinations are Hoppe's effective ones.", "known_errors": ["Mean errors of r²SCAN+rVV10 against measurements at room temperature, with marks that were set beforehand: undoped wurtzites' stiffness, 5% on 15 values (mark 10%); undoped wurtzites' piezoelectric constants, 17% on 6 values (mark 20%); undoped wurtzites' static permittivity, 8% on 5 values (mark 15%); AlScN's stiffness, 5% on 14 values (mark 10%) and 8% on 6 changes with doping (mark 50%); AlScN's piezoelectric constants e, 10% on 11 values (mark 20%) and 22% on 2 changes with doping (mark 50%); AlScN's piezoelectric constants d, 13% on 7 values (mark 30%); d33 in wurtzite alloys other than AlScN, 57% on 4 values (mark 30%), which misses; their gain in d33, 37% on 6 changes with doping (mark 50%); AlN alloys' coupling, 36% on 7 values (mark 30%) and 65% on 2 changes with doping (mark 50%), which misses; AlN alloys' sound speed, 6% on 5 values (mark 7%) and 20% on 3 changes with doping (mark 50%); AlN alloys' static permittivity, 19% on 8 values (mark 20%); wurtzites' optical permittivity, 12% on 11 values (mark 10%) and 37% on 5 changes with doping (mark 50%), which misses.", "For AlN and its alloys alone, the sizes were off by these amounts: static permittivity −35 to +15% (9 values); constants e −13 to +24% (14 values); constants d −22 to +28% (9 values); coupling −4 to +94% (7 values); stiffness −16 to +14% (19 values); optical permittivity −6 to −3% (3 values).", "Most alloys' measured values are films' or resonators', and laboratories differ by up to about half, so that error may not all be the method's. Strained films, GaN's piezoelectric constants and hosts other than AlN, GaN and ZnO weren't checked against measurements.", "Against denser k-meshes, in three alloys, the semilocal permittivities, stiffnesses and e33 moved by 0.2% at most, and the shears' e by under 2%.", "In 8 polar cells VASP, along our DFT code's patterns of shifts, differed on average by 12.6% in the ions' part of ε33, 1.2% in e33 and 0.3% in C33.", "In 12 nitride alloys, the standard deviation between two or three quasi-random arrangements was 0 to 8% in e33, 1 to 12% in d33f and 0 to 5% in ε33."], "phases": {"wurtzite": {"static_permittivity_33": {"r²SCAN+rVV10": 13.7, "r²SCAN": 13.58, "PBEsol": 14.88, "LDA": 14.63, "HSE06": 13.28}, "static_permittivity_11": {"r²SCAN+rVV10": 9.62, "r²SCAN": 9.62, "PBEsol": 10.2, "LDA": 9.99, "HSE06": 9.32}, "optical_permittivity_33": {"r²SCAN+rVV10": 5.4, "r²SCAN": 5.35, "PBEsol": 5.98, "LDA": 5.91, "HSE06": 5.01}, "optical_permittivity_11": {"r²SCAN+rVV10": 5.12, "r²SCAN": 5.08, "PBEsol": 5.6, "LDA": 5.54, "HSE06": 4.78}, "e33_C_per_m2": {"r²SCAN+rVV10": 2.33, "r²SCAN": 2.2, "PBEsol": 2.54, "LDA": 2.7, "HSE06": 2.28}, "e31_C_per_m2": {"r²SCAN+rVV10": -0.58, "r²SCAN": -0.55, "PBEsol": -0.58, "LDA": -0.61, "HSE06": -0.55}, "e15_C_per_m2": {"r²SCAN+rVV10": -0.24, "r²SCAN": -0.23, "PBEsol": -0.25, "LDA": -0.26, "HSE06": -0.23}, "d33_pm_per_V": {"r²SCAN+rVV10": 19.3, "r²SCAN": 17.3, "PBEsol": 25.7, "LDA": 28.0, "HSE06": 18.4}, "d31_pm_per_V": {"r²SCAN+rVV10": -6.8, "r²SCAN": -6.1, "PBEsol": -8.8, "LDA": -9.5, "HSE06": -6.5}, "d15_pm_per_V": {"r²SCAN+rVV10": -2.7, "r²SCAN": -2.5, "PBEsol": -2.9, "LDA": -2.9, "HSE06": -2.5}, "d33f_pm_per_V": {"r²SCAN+rVV10": 11.65, "r²SCAN": 10.67, "PBEsol": 14.63, "LDA": 15.36, "HSE06": 11.23}, "e31f_C_per_m2": {"r²SCAN+rVV10": -1.89, "r²SCAN": -1.73, "PBEsol": -2.18, "LDA": -2.4, "HSE06": -1.81}, "thickness_coupling_kt2_percent": {"r²SCAN+rVV10": 18.3, "r²SCAN": 16.3, "PBEsol": 22.0, "LDA": 24.3, "HSE06": 17.9}, "C33_GPa": {"r²SCAN+rVV10": 200, "r²SCAN": 206, "PBEsol": 174, "LDA": 176, "HSE06": 203}, "C11_GPa": {"r²SCAN+rVV10": 273, "r²SCAN": 272, "PBEsol": 257, "LDA": 270, "HSE06": 274}, "C12_GPa": {"r²SCAN+rVV10": 134, "r²SCAN": 130, "PBEsol": 129, "LDA": 138, "HSE06": 131}, "C13_GPa": {"r²SCAN+rVV10": 113, "r²SCAN": 111, "PBEsol": 110, "LDA": 117, "HSE06": 112}, "C44_GPa": {"r²SCAN+rVV10": 91, "r²SCAN": 91, "PBEsol": 84, "LDA": 88, "HSE06": 93}, "sound_speed_along_c_km_per_s": {"r²SCAN+rVV10": 8.25, "r²SCAN": 8.3, "PBEsol": 7.88, "LDA": 7.94, "HSE06": 8.3}, "gap_eV": {"r²SCAN+rVV10": 1.52, "r²SCAN": 1.6, "PBEsol": 1.26, "LDA": 1.25, "HSE06": 2.37}, "lattice_constants_A": {"r²SCAN+rVV10": [3.257, 4.998], "r²SCAN": [3.261, 5.015], "PBEsol": [3.263, 4.987], "LDA": [3.237, 4.936], "HSE06": [3.262, 5.003]}, "what_explains_them_in_r²SCAN+rVV10": {"c_over_a": 1.535, "mean_u": 0.4038, "least_and_most_buckling_of_a_column_A": [-0.1, 0.62], "volume_per_cation_site_A3": 22.96, "density_g_per_cm3": 3.594, "by_element": {"Al": {"coordination": 3.9, "bond_A": 1.893, "bader_charge_e": 2.49, "born_charge_11_33_e": [2.59, 2.71], "shift_against_N_pm_per_MV_per_cm": 0.29, "shift_against_N_pm_per_percent_of_strain": 1.01}, "Zn": {"coordination": 3.3, "bond_A": 1.996, "bader_charge_e": 1.03, "born_charge_11_33_e": [1.67, 2.01], "shift_against_N_pm_per_MV_per_cm": 0.41, "shift_against_N_pm_per_percent_of_strain": 1.41}, "Sc": {"coordination": 3.9, "bond_A": 2.081, "bader_charge_e": 1.88, "born_charge_11_33_e": [3.0, 3.33], "shift_against_N_pm_per_MV_per_cm": 0.53, "shift_against_N_pm_per_percent_of_strain": 2.34}, "N": {"coordination": 3.8, "bond_A": 1.933, "bader_charge_e": -2.25, "born_charge_11_33_e": [-2.69, -2.9]}}, "largest_shear_stress_that_the_held_shape_leaves_GPa": 0.8, "vacancies'_and_guest_anions'_sites": [{"what": "anion vacancy", "bonded_sites": ["Al", "Al", "Sc", "Zn"], "nearest_dopant_A": 2.0, "nearest_vacancy_A": 3.1}, {"what": "anion vacancy", "bonded_sites": ["Al", "Al", "Zn", "Zn"], "nearest_dopant_A": 2.0, "nearest_vacancy_A": 3.1}], "effective_polar_frequency_11_33_per_cm": [584, 461], "ions'_part_of_the_permittivity_33": {"linear": 8.29, "between fields of ±1 MV/cm": 8.29}, "with_the_ions_clamped": {"e33_C_per_m2": -0.46, "C33_GPa": 355}, "ions'_part_of_e33_C_per_m2": {"linear": 2.79, "between strains of ±0.5%": 2.8}}}}, "changes": {"from": "AlN with Sc on 25% of the cation sites, stress-free", "the wurtzite phase's static permittivity along c": {"r²SCAN+rVV10": 1.73, "r²SCAN": 1.6, "PBEsol": 2.08, "LDA": 2.05, "HSE06": 1.42, "methods_agree_on_the_sign": "yes"}, "the wurtzite phase's e33, in C/m²": {"r²SCAN+rVV10": 0.08, "r²SCAN": 0.03, "PBEsol": 0.18, "LDA": 0.21, "HSE06": 0.01, "methods_agree_on_the_sign": "too close to tell"}, "the wurtzite phase's d33 with its plane clamped, in pm/V": {"r²SCAN+rVV10": 2.59, "r²SCAN": 2.01, "PBEsol": 4.08, "LDA": 4.52, "HSE06": 2.03, "methods_agree_on_the_sign": "yes"}, "the wurtzite phase's thickness coupling kt², in %": {"r²SCAN+rVV10": 2.2, "r²SCAN": 1.3, "PBEsol": 4.0, "LDA": 4.8, "HSE06": 1.3, "methods_agree_on_the_sign": "yes"}, "the wurtzite phase's C33, in GPa": {"r²SCAN+rVV10": -48, "r²SCAN": -45, "PBEsol": -50, "LDA": -54, "HSE06": -43, "methods_agree_on_the_sign": "yes"}}, "r²SCAN+rVV10_structure_of_the_wurtzite_phase": {"cell_A": [[9.771, 0.0, 0.0], [0.0, 11.283, 0.0], [0.0, 0.0, 9.997]], "fractional_positions": {"Al": "0.0006 0.0004 0.0041; 0.1606 0.2389 0.0047; 0.9968 0.1598 0.2550; 0.1669 0.4059 0.1895; 0.9921 0.9998 0.5037; 0.9921 0.1662 0.7557; 0.9943 0.5006 0.0105; 0.1601 0.9232 0.2608; 0.9677 0.5115 0.4047; 0.1631 0.7538 0.5111; 0.9904 0.6971 0.7563; 0.1616 0.9252 0.7501; 0.3331 0.1726 0.2657; 0.4999 0.4076 0.2684; 0.5115 0.2487 0.5062; 0.3418 0.5016 0.0150; 0.5056 0.7518 0.0008; 0.5090 0.9204 0.2608; 0.5157 0.7507 0.5080; 0.5053 0.9133 0.7477; 0.8386 0.2373 0.0041; 0.6658 0.1579 0.2612; 0.6754 0.9990 0.5054; 0.8344 0.2482 0.5037; 0.6748 0.1623 0.7479; 0.8346 0.7519 0.9992; 0.8370 0.9220 0.2545; 0.6783 0.5023 0.5059; 0.6778 0.6727 0.7575; 0.8380 0.9207 0.7506", "Zn": "0.1551 0.2230 0.5151; 0.1896 0.4017 0.7844; 0.0069 0.6931 0.2560; 0.8076 0.3980 0.7775; 0.6593 0.5065 0.9995; 0.8299 0.7539 0.5023", "Sc": "0.1606 0.7521 0.9947; 0.3322 0.9983 0.0108; 0.5048 0.2546 0.0010; 0.3365 0.9948 0.4849; 0.3313 0.1648 0.7399; 0.5049 0.4225 0.7361; 0.3368 0.6759 0.2490; 0.3259 0.5005 0.4843; 0.3362 0.6704 0.7440; 0.6731 0.9948 0.9939; 0.8147 0.4012 0.2145; 0.6717 0.6706 0.2434", "N": "0.0027 0.0014 0.1944; 0.1629 0.2411 0.1990; 0.9874 0.1606 0.4413; 0.9987 0.0049 0.6938; 0.1461 0.2526 0.7068; 0.9997 0.1628 0.9470; 0.1659 0.4178 0.9899; 0.0079 0.4962 0.2176; 0.1730 0.7706 0.1949; 0.0213 0.6520 0.4636; 0.1474 0.9113 0.4488; 0.1529 0.7612 0.7047; 0.9854 0.6504 0.9341; 0.1569 0.9264 0.9380; 0.3344 0.0048 0.2311; 0.5016 0.2461 0.2140; 0.3403 0.1828 0.4561; 0.5132 0.4142 0.4626; 0.3345 0.9844 0.6959; 0.5168 0.2432 0.6955; 0.3237 0.1717 0.9494; 0.4861 0.4246 0.9407; 0.3301 0.4834 0.2228; 0.5023 0.7692 0.1885; 0.3376 0.6835 0.4665; 0.5218 0.9101 0.4488; 0.3141 0.4981 0.6846; 0.5193 0.7529 0.6960; 0.3437 0.6604 0.9635; 0.4973 0.9074 0.9358; 0.6669 0.0000 0.2029; 0.8294 0.2227 0.1921; 0.6696 0.1639 0.4509; 0.8308 0.4101 0.4401; 0.6709 0.9983 0.7000; 0.8342 0.2413 0.6924; 0.6808 0.1697 0.9356; 0.8445 0.4051 0.9793; 0.6411 0.4945 0.2013; 0.8429 0.7666 0.1853; 0.6633 0.6591 0.4480; 0.8347 0.9254 0.4426; 0.6868 0.5145 0.6952; 0.8321 0.7598 0.7037; 0.6702 0.6791 0.9486; 0.8526 0.9110 0.9393"}}, "run_times": ["one phase's search with PET-MAD, and its r²SCAN+rVV10 relaxations in our DFT code, 2 runs (94 atoms): 488 to 2,717 s each on 8 vCPUs (AMD EPYC, Intel Xeon).", "r²SCAN+rVV10 relaxations and responses to fields and strains, for 1 phase, in our DFT code (94 atoms): 76 s on one H100.", "the phases relaxed again in r²SCAN, in our DFT code, with steps from PET-MAD (94 atoms): 120 s on 8 vCPUs (Intel Xeon).", "r²SCAN relaxations and responses to fields and strains, for 1 phase, in our DFT code (94 atoms): 1,011 s on 16 vCPUs (AMD EPYC 9755).", "the phases relaxed again in PBEsol, in our DFT code, with steps from PET-MAD (94 atoms): 30 s on 8 vCPUs (AMD EPYC).", "PBEsol relaxations and responses to fields and strains, for 1 phase, in our DFT code (94 atoms): 427 s on 16 vCPUs (Intel Xeon).", "the phases relaxed again in LDA, in our DFT code, with steps from PET-MAD (94 atoms): 90 s on 8 vCPUs (Intel Xeon).", "LDA relaxations and responses to fields and strains, for 1 phase, in our DFT code (94 atoms): 494 s on 16 vCPUs (Intel Xeon 6975P-C).", "HSE06 relaxations and responses to fields and strains, for 1 phase, in our DFT code (94 atoms): 152 s on one H100."]}